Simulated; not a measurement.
{"formula": "C2H7O2N3", "space_group": "P-1", "property": "relaxed structure and formation energy", "method": {"name": "r²SCAN+rVV10", "program": "dft", "known_error": "On molecular and organic crystals with hydrogen in our tests, none with a Hubbard U, it put 14 formation energies 0.1 eV per atom below their measured enthalpies, and made volumes 5% too small, on average. Its competing phases and elements may have used any of our builds. Put on one zero, their energies agreed within 0.13 meV per atom in nine of ten, but about one magnetic run in fifty ended in another state."}, "notes": ["A learned potential took the relaxation's first steps, and DFT finished it. No distortion of lower symmetry was looked for, except any that an order of spins or orbitals brings, so the crystal may be unstable against one.", "The hull is built from a list of measured and predicted phases of these elements, in the same method. Most of those were relaxed by a learned potential and then loosely by DFT, which in a few left the potential's cell as it was.", "The formation energy leaves out zero-point energy, which matters with so much hydrogen, and in our tests those of compounds rich in N–H bonds lay 0.06 to 0.19 eV per atom below their measured enthalpies.", "The cohesive energy is relative to free atoms, and not to free molecules.", "An organic compound can lie far above the hull and still keep, since its bonds change only over high barriers.", "A label such as C1 counts that element's sites, in the structure's order.", "The formation energy is relative to graphite, H₂ molecules, O₂ molecules and N₂ molecules.", "Our list of phases has no other structure of this formula, so none was compared.", "In a crystal of molecules, the gap in r²SCAN+rVV10 was typically 35 to 45% narrower than by G₀W₀ in our tests."], "values": {"formation_energy_eV_per_atom": -0.244, "energy_above_hull_meV_per_atom": 371, "cohesive_energy_eV_per_atom": 3.95, "band_gap_eV": 3.97, "gap_is_direct": false, "least_direct_gap_eV": 4.02, "density_g_per_cm3": 1.65, "volume_Å3_per_atom": 7.56, "magnetic_order": "none", "dimensions_of_bonding": 0, "is_polar": false, "nearest_neighbours_Å": {"H–N": 1.03, "C–H": 1.09, "O–N": 1.26, "N–N": 1.29}, "neighbours": {"C1 and C2": "2 H at 1.09 to 1.10 Å (106 to 109° apart), 1 N at 1.45 to 1.49 Å and 1 C at 1.51 Å (N–C–C 109 to 112°)", "H1 and H6": "1 N at 1.03 to 1.04 Å, facing 1 O at 1.79 to 1.90 Å (N–H···O 145 to 164°)", "H2, H3, H4 and H5": "1 C at 1.09 to 1.10 Å", "H7": "1 N at 1.04 Å, facing 1 N at 1.90 Å (N–H···N 157°)", "O1 and O2": "1 N at 1.26 to 1.29 Å", "N1": "3 H (1 at 1.03 and 2 at 1.04 Å) and 1 C at 1.49 Å", "N2": "1 N at 1.29 Å and 1 C at 1.45 Å (N–N–C 113°)", "N3": "2 O at 1.26 and 1.29 Å and 1 N at 1.29 Å"}, "lowest_mixture_of_other_formulas": [{"formula": "NH4CH2O2N", "space_group": "Ibam", "share_of_atoms": 0.786, "formation_energy_eV_per_atom": -0.731, "structure_is_from": "the Materials Project"}, {"formula": "C3H6N6", "space_group": "P2_1/c", "share_of_atoms": 0.179, "formation_energy_eV_per_atom": -0.23}, {"formula": "C", "share_of_atoms": 0.036}], "energy_above_that_mixture_meV_per_atom": 371}, "measured": ["Measured at an unlisted temperature: a = 4.345 Å, b = 6.295 Å, c = 8.543 Å, α = 105.24°, β = 92.74° and γ = 96.36° (Vasiliev et al., Acta Crystallographica C, 2001; COD 2012237). The relaxed volume is 5.2% smaller. In the measured cell, the relaxed fractional coordinates put every atom but H within 0.08 Å of its measured place, and every H within 0.22 Å. A measured place of H is often rough, above all where it was found with X-rays, which hardly see H and put it too near the atom that it is bonded to.", "Measured: volume 7.98 Å³/atom (293 K, diffraction)."], "structure": {"cell": {"a": 4.235, "b": 6.258, "c": 8.407, "alpha": 106.53, "beta": 93.26, "gamma": 95.53}, "sites": [["C", "2i", 0.0546, 0.3334, 0.3093], ["C", "2i", 0.0997, 0.8782, 0.6607], ["H", "2i", 0.0077, 0.7803, 0.9493], ["H", "2i", 0.0764, 0.0077, 0.3476], ["H", "2i", 0.1117, 0.5422, 0.6844], ["H", "2i", 0.2006, 0.8342, 0.5399], ["H", "2i", 0.2557, 0.408, 0.4014], ["H", "2i", 0.2672, 0.4382, 0.1238], ["H", "2i", 0.3527, 0.1801, 0.1313], ["O", "2i", 0.3108, 0.7133, 0.098], ["O", "2i", 0.3968, 0.2602, 0.6724], ["N", "2i", 0.1765, 0.2871, 0.1421], ["N", "2i", 0.3446, 0.9854, 0.7954], ["N", "2i", 0.4719, 0.1767, 0.7868]], "relaxed_in": "r²SCAN+rVV10", "before_relaxation": {"source": "a measured one from the Crystallography Open Database", "space_group": "P-1", "cell": {"a": 4.345, "b": 6.295, "c": 8.543, "alpha": 105.24, "beta": 92.74, "gamma": 96.36}, "sites": [["C", "2i", 0.0438, 0.3261, 0.3054], ["C", "2i", 0.1103, 0.8863, 0.6655], ["H", "2i", 0.0011, 0.7728, 0.9375], ["H", "2i", 0.0417, 0.0121, 0.3352], ["H", "2i", 0.1051, 0.568, 0.6839], ["H", "2i", 0.1985, 0.8543, 0.5609], ["H", "2i", 0.2145, 0.3897, 0.3877], ["H", "2i", 0.2533, 0.423, 0.1282], ["H", "2i", 0.3118, 0.1899, 0.1328], ["O", "2i", 0.3098, 0.7159, 0.0989], ["O", "2i", 0.4034, 0.2683, 0.6796], ["N", "2i", 0.1629, 0.2881, 0.1422], ["N", "2i", 0.354, 0.9864, 0.7951], ["N", "2i", 0.4763, 0.1779, 0.7885]]}}, "notes_on_the_results": {"notes": ["Its volume ends 5% smaller than in the measured structure from which it began. The calculation leaves out thermal and zero-point expansion.", "The strongest bonds, judged by their lengths, form separate C₂H₇O₂N₃ groups, and the shortest contact between those is H–O at 1.79 Å. Between atoms other than H it is O–N at 2.80 Å.", "No moments survive from a start with parallel spins.", "The band gap is indirect, from a point near k = (0.47, 0.37, −0.23) to the zone-boundary point k = (0.5, −0.5, 0). At their nearest, the two edges' k-points lie 0.27 Å⁻¹ apart. The least direct gap lies at the zone-boundary point k = (0.5, −0.5, 0). Here k is in the reciprocal axes of the conventional cell."]}, "run_times": {"relaxation_and_ground_state": ["The learned potential PET-MAD, first guess at the structure, which DFT may not use (28 atoms): 24 s on 4 vCPUs (AMD EPYC).", "r²SCAN+rVV10 single point (28 atoms, 48 k-points, spin-polarised): 9 s on 16 vCPUs (AMD EPYC).", "r²SCAN+rVV10 relaxation, 2 runs (28 atoms): 12 s (192 k-points, 2 steps) and 20 s (48 k-points, 15 steps) on 16 vCPUs (AMD EPYC).", "r²SCAN+rVV10 single point with band energies, 3 runs (28 atoms, 60 k-points): from 5 s (bands at 15 k-points) to 11 s (bands at 174 k-points) on 16 vCPUs (AMD EPYC), summing to 24 s.", "Together these used 19 vCPU-minutes."]}}